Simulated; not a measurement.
{"formula": "Cs2TlFeF6", "space_group": "Fm-3m", "property": "electric field gradients and quadrupole couplings", "method": {"name": "r²SCAN+U (U = 2.5 eV on Fe)", "program": "dft", "known_error": "In our tests on 74 crystals, none a known magnet or with a U, 83 quadrupole couplings lay typically 10% from the measured ones, but small ones can be far off, and in four salts with nearly degenerate d orbitals Fe's Mössbauer splittings were mostly 1.6 to 3 times too large."}, "notes": ["The gradients are for atoms at rest. Vzz is the tensor's principal value of largest size.", "Spin–orbit coupling is left out, which can move the gradients at and beside Tl. In our tests it moved some heavy elements' by next to nothing, and Bi's in Bi₂Se₃ by over half.", "We haven't compared a gradient at Tl with measurement, so the known error doesn't cover it.", "The gradients are those of the magnetic state, whose order, uneven filling of the orbitals or slight distortion can give a site a gradient or an asymmetry that the structure's symmetry forbids. Where it makes a site's atoms differ, the largest is given.", "The remaining notes are on the crystal's structure and ground state.", "In our tests on five chlorides and bromides, the gap in r²SCAN with a U was up to 1.5 eV too narrow. We have tested no fluoride, whose gap may be several eV too narrow.", "r²SCAN+U can choose the wrong magnetic order, or give one to a crystal that really has none."], "values": {"sites": {"Cs": {"Vzz_1e21_V_per_m2": 0.0}, "Tl": {"Vzz_1e21_V_per_m2": -0.099, "asymmetry": 0.0}, "Fe": {"Vzz_1e21_V_per_m2": 0.0}, "F": {"Vzz_1e21_V_per_m2": 6.53, "asymmetry": 0.0, "Vzz_axis": "along ⟨100⟩ (towards a neighbouring Fe)"}}}, "structure": {"cell": {"a": 9.226}, "sites": [["Cs", "8c", 0.25, 0.25, 0.25], ["Tl", "4a", 0, 0, 0], ["Fe", "4b", 0.5, 0.5, 0.5], ["F", "24e", 0.2889, 0, 0]], "relaxed_in": "r²SCAN+U (U = 2.5 eV on Fe)", "starting_structure": "a calculated one from the Materials Project"}, "ground_state": {"method": "r²SCAN+U", "program": "dft", "energy_above_hull_meV_per_atom": 0, "magnetic_order": "antiferromagnetic"}, "notes_on_the_results": {"notes": ["Among the atoms of F, Vzz lies along 3 different directions.", "By Löwdin's projections, F's p orbital along the axis of Vzz holds 1.83 electrons, and the two across it 1.91 each on average. These counts move charge from anions to cations, so they compare only between sites with like neighbours, and to about 0.03 electron. In our tests an imbalance of under 0.2 electron followed the gradient poorly."]}, "run_times": {"this_property": ["r²SCAN+U single point with electric field gradients (20 atoms, 108 k-points, spin-polarised): 12 s on 16 vCPUs (AMD EPYC).", "r²SCAN+U single point (20 atoms, 108 k-points, spin-polarised): 15 s on 16 vCPUs (AMD EPYC).", "Together these used 7.2 vCPU-minutes."]}}